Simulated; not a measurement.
{"material": "amorphous SiO₂/largely crystalline HfO₂ with an oxide layer of 50% Lu and 50% Y", "family": "dipole layers between amorphous silica and largely crystalline hafnia", "design": {"dopant": "Lu", "codopant": "Y", "share": 50}, "added_cations_1e14_per_cm2": {"Lu": 3.63, "Y": 3.63}, "method": "Learned potentials made this structure. NEP89 quenched the two films, and PET-MAD relaxed them, and then, with every mass set to 25 u, melted the middle of the stack at 5000 K, held it at 3200 K for 4.5 ps, cooled it to 1400 K in 9 ps and then to 100 K, and relaxed it. r²SCAN at 500 eV (PAW, Γ point, dipole correction) then relaxed it for up to 12 steps, towards 0.12 eV/Å. Atoms tagged 0 stayed where the potentials put them, and those tagged 2 moved as one body. The undoped stacks' and crystalline oxides' values were calculated beforehand in the DFT code, with the same PAW files. A threshold shift is the vacuum step of a blank, which is the same stack with a layer of HfO₂, less this stack's.", "check_against_measurements": "This method missed its check: for six elements, differences between mean shifts were 0.32 V off, where 0.25 was allowed and predicting no change gives 0.44. That supports a large change's direction, and not its size. The other quantities are unchecked. No measured shift was compared for Lu. Measured with Y alone, in other stacks: −0.14 V for 0.1 nm of its oxide, and −0.22 V for 0.7 nm (Zheng et al., IEEE Transactions on Electron Devices, 2022).", "limits": "There is no silicon channel, gate metal or fixed charge, and the layer was put at the interface by hand. The potentials have no explicit long-range electrostatics. PET-MAD's energies favour large dipoles more than r²SCAN's do, so it probably exaggerates differences between layers. The slab's free faces can set its gap. The melt's height is fixed by an assumed volume for each oxide, which the added thickness mostly repeats.", "note": "This is one small glass. Its step scatters from glass to glass by 0.6 to 1.2 V, depending on the layer, so only the mean of many is a prediction. A state's shares are as the DFT code divides it among the atoms, and another division would give other shares.", "zero_of_the_shifts": "The blank only adds HfO₂ to HfO₂, which should shift nothing, yet its vacuum step lies 0.26 ± 0.05 V from that of the stack with no layer, for an unknown cause. So the zero of these shifts is unsure by about that much, and those from the blank were mostly more negative than the measured ones.", "threshold_shift_of_all_cells_V": {"mean": -0.373, "standard_error": 0.077, "cells": 128, "mean_from_the_stack_with_no_layer": -0.108}, "r2SCAN": {"vacuum_step_hafnia_less_silica_eV": 0.39, "slab_gap_eV": 3.559, "highest_filled_state_shares": {"Si": 0.0, "O": 0.92, "Hf": 0.03, "Y": 0.01, "Lu": 0.03}, "lowest_empty_state_shares": {"Si": 0.23, "O": 0.68, "Hf": 0.0, "Y": 0.09, "Lu": 0.0}, "threshold_shift_V": -2.532, "largest_force_left_eV_per_angstrom": 0.106, "dopants": {"Lu": {"effective_coordination_number": 4.83, "oxygen_bond_angstrom": 2.149, "share_of_its_oxygens_on_Si": 0.4, "share_of_its_oxygens_on_Hf": 0.47}, "Y": {"effective_coordination_number": 3.62, "oxygen_bond_angstrom": 2.146, "share_of_its_oxygens_on_Si": 0.79, "share_of_its_oxygens_on_Hf": 0.07}}, "Si_O_Si_bridges": 41, "oxygens_on_one_Si": 14, "O_O_bonds": 0}, "structure_from_the_learned_potentials": {"cell_angstrom": [10.5, 10.5, 29.0], "elements": "Si Si O O O Si O Si Si O O Si O O Si O O O O O O Si O O Si Si Si Si O O O Si O O O O Si O Si O O O O O Si O O O Si O O Si O Si O O Si O O O Si O Si O O O O O Si O Si O Hf O Hf O O O O O O O O O Hf Hf Hf Hf O O O O O O O Hf Hf Hf O O O O O Hf Hf O O O O Hf O Hf O O O Hf O Hf Hf O Hf O O Hf O O O O Hf Hf Hf O Hf O O O O O Hf O Hf O O O O O O Y Lu O O O Lu O Y O Lu O Y O O O Y Lu", "tags": "11010011101110000100101101000010011000100000001101111100010111110011101111111111112121212122211211222122222122221212212212121221212111212111122211111111111111111111", "positions_angstrom": [[7.317, 6.485, 11.363], [5.63, 7.463, 9.384], [6.332, 1.3, 5.071], [2.799, 9.006, 11.85], [5.314, 8.679, 8.278], [4.929, 1.329, 5.924], [5.104, 1.567, 11.673], [7.003, 3.705, 10.046], [4.532, 1.872, 10.169], [9.841, 3.925, 6.798], [7.488, 2.814, 11.329], [2.417, 10.006, 13.075], [0.329, 5.021, 18.632], [1.359, 10.039, 5.317], [8.41, 9.022, 7.265], [3.289, 8.158, 5.498], [5.456, 6.79, 6.294], [7.111, 0.817, 13.055], [3.045, 9.826, 7.51], [9.927, 9.384, 6.836], [4.236, 6.633, 9.872], [8.284, 3.799, 7.26], [1.073, 3.212, 11.477], [8.618, 6.991, 10.548], [10.483, 0.13, 5.963], [0.562, 3.78, 15.385], [7.74, 1.018, 5.845], [6.879, 6.454, 6.989], [4.402, 2.863, 6.005], [0.426, 1.409, 6.833], [3.081, 2.574, 9.92], [3.821, 6.833, 6.277], [3.861, 0.31, 5.234], [5.639, 6.943, 15.507], [0.21, 8.285, 9.728], [8.003, 7.577, 6.66], [0.567, 2.962, 7.224], [3.082, 6.84, 7.755], [1.661, 3.403, 9.994], [7.867, 2.301, 6.832], [8.279, 9.181, 8.857], [9.19, 0.723, 5.091], [6.716, 6.516, 8.608], [3.444, 5.372, 5.65], [4.472, 10.071, 8.284], [1.948, 3.514, 6.65], [4.345, 4.797, 14.67], [4.389, 0.279, 9.735], [2.856, 9.693, 5.88], [6.209, 7.795, 10.886], [7.216, 8.911, 13.912], [3.328, 5.705, 8.882], [5.672, 2.868, 9.524], [4.283, 3.274, 14.172], [8.104, 3.951, 8.851], [0.556, 2.949, 8.842], [3.469, 4.04, 6.6], [1.026, 6.475, 12.439], [7.447, 10.14, 6.627], [1.073, 9.677, 13.941], [6.488, 2.128, 12.42], [0.9, 2.626, 14.197], [0.595, 6.476, 13.975], [9.738, 3.426, 16.243], [3.98, 4.497, 8.105], [5.157, 0.792, 7.458], [2.082, 5.079, 9.747], [8.98, 9.444, 11.414], [1.758, 2.516, 12.828], [7.414, 4.981, 6.564], [9.176, 8.506, 10.123], [7.365, 6.268, 12.907], [7.453, 6.612, 19.757], [9.242, 9.148, 16.424], [7.633, 1.232, 19.847], [3.189, 3.262, 12.971], [7.634, 10.264, 18.42], [5.739, 5.433, 19.68], [7.412, 7.788, 18.133], [9.395, 0.071, 20.109], [3.702, 5.437, 17.911], [9.396, 2.635, 20.2], [2.372, 9.598, 23.921], [5.833, 7.932, 20.255], [2.37, 2.913, 22.395], [2.285, 3.954, 18.447], [5.87, 8.162, 22.401], [9.342, 9.205, 18.51], [4.12, 6.759, 21.915], [5.926, 2.678, 20.276], [9.372, 9.594, 23.925], [7.62, 9.281, 22.108], [2.37, 1.537, 23.868], [9.364, 7.653, 20.077], [4.174, 2.894, 18.324], [4.122, 0.248, 23.492], [2.417, 9.303, 18.562], [9.421, 3.556, 18.226], [2.371, 6.788, 23.87], [0.62, 9.281, 22.105], [0.623, 6.76, 21.914], [5.852, 9.674, 16.533], [0.62, 4.031, 22.102], [5.87, 2.914, 22.395], [7.622, 0.247, 23.494], [2.368, 4.346, 23.922], [7.619, 6.761, 21.914], [2.395, 5.391, 20.006], [4.119, 1.51, 21.911], [7.621, 5.497, 23.494], [0.623, 1.509, 21.909], [9.371, 2.913, 22.395], [6.51, 4.39, 16.604], [5.872, 4.342, 23.924], [0.58, 10.273, 18.298], [4.12, 5.497, 23.496], [7.622, 1.509, 21.911], [5.791, 9.324, 18.597], [0.621, 5.497, 23.493], [9.371, 6.784, 23.868], [0.633, 1.223, 19.821], [4.121, 4.032, 22.107], [2.353, 7.94, 20.221], [9.371, 8.163, 22.399], [5.804, 0.192, 20.081], [4.124, 9.284, 22.104], [9.371, 1.533, 23.864], [0.802, 7.793, 18.083], [2.372, 8.164, 22.398], [4.129, 1.468, 19.806], [0.622, 0.248, 23.491], [1.846, 4.123, 16.329], [4.054, 6.555, 19.689], [0.737, 2.493, 18.281], [5.87, 9.591, 23.929], [4.114, 8.005, 18.271], [9.371, 4.344, 23.922], [2.384, 2.711, 20.244], [6.065, 3.86, 18.386], [7.608, 2.47, 18.243], [0.751, 6.611, 19.74], [5.872, 1.532, 23.862], [7.621, 4.032, 22.105], [5.868, 6.783, 23.87], [8.102, 4.98, 18.886], [4.155, 2.12, 15.221], [2.416, 0.192, 20.055], [9.224, 9.564, 13.469], [3.671, 6.282, 16.011], [3.871, 10.032, 13.886], [6.635, 5.142, 10.689], [9.926, 7.586, 14.281], [7.22, 8.298, 15.934], [2.06, 0.98, 12.432], [5.713, 9.616, 12.687], [0.087, 5.02, 14.434], [0.748, 8.578, 15.886], [4.105, 0.122, 18.217], [6.534, 5.19, 14.663], [5.866, 3.23, 13.465], [2.53, 9.439, 16.514], [1.828, 6.901, 15.006], [1.774, 7.463, 10.837], [4.122, 0.199, 15.997]]}, "structure_after_r2SCAN": {"cell_angstrom": [10.5, 10.5, 29.0], "elements": "Si Si O O O Si O Si Si O O Si O O Si O O O O O O Si O O Si Si Si Si O O O Si O O O O Si O Si O O O O O Si O O O Si O O Si O Si O O Si O O O Si O Si O O O O O Si O Si O Hf O Hf O O O O O O O O O Hf Hf Hf Hf O O O O O O O Hf Hf Hf O O O O O Hf Hf O O O O Hf O Hf O O O Hf O Hf Hf O Hf O O Hf O O O O Hf Hf Hf O Hf O O O O O Hf O Hf O O O O O O Y Lu O O O Lu O Y O Lu O Y O O O Y Lu", "tags": "11010011101110000100101101000010011000100000001101111100010111110011101111111111112121212122211211222122222122221212212212121221212111212111122211111111111111111111", "positions_angstrom": [[7.364, 6.551, 11.347], [5.643, 7.467, 9.39], [6.332, 1.3, 5.071], [2.8, 9.249, 11.81], [5.314, 8.679, 8.278], [4.929, 1.329, 5.924], [5.124, 1.624, 11.673], [7.004, 3.745, 10.052], [4.524, 1.91, 10.176], [9.841, 3.925, 6.798], [7.51, 2.848, 11.31], [2.463, 10.229, 13.067], [0.349, 5.332, 18.614], [1.359, 10.039, 5.317], [8.41, 9.022, 7.265], [3.289, 8.158, 5.498], [5.456, 6.79, 6.294], [7.108, 0.966, 13.124], [3.045, 9.826, 7.51], [9.927, 9.384, 6.836], [4.25, 6.641, 9.863], [8.284, 3.799, 7.26], [1.039, 3.31, 11.464], [8.654, 7.06, 10.52], [10.483, 0.13, 5.963], [0.614, 4.063, 15.373], [7.74, 1.018, 5.845], [6.879, 6.454, 6.989], [4.402, 2.863, 6.005], [0.426, 1.409, 6.833], [3.065, 2.592, 9.911], [3.821, 6.833, 6.277], [3.861, 0.31, 5.234], [5.692, 7.164, 15.438], [0.23, 8.43, 9.753], [8.003, 7.577, 6.66], [0.567, 2.962, 7.224], [3.082, 6.84, 7.755], [1.65, 3.435, 9.989], [7.867, 2.301, 6.832], [8.279, 9.181, 8.857], [9.19, 0.723, 5.091], [6.716, 6.516, 8.608], [3.444, 5.372, 5.65], [4.472, 10.071, 8.284], [1.948, 3.514, 6.65], [4.396, 5.04, 14.609], [4.39, 0.313, 9.72], [2.856, 9.693, 5.88], [6.228, 7.825, 10.87], [7.281, 9.033, 13.869], [3.328, 5.706, 8.89], [5.66, 2.921, 9.53], [4.292, 3.546, 14.048], [8.104, 3.951, 8.851], [0.556, 2.949, 8.842], [3.469, 4.04, 6.6], [1.143, 6.681, 12.404], [7.447, 10.14, 6.627], [1.099, 9.937, 13.899], [6.488, 2.242, 12.428], [0.991, 2.896, 14.211], [0.676, 6.722, 13.935], [9.776, 3.722, 16.209], [3.98, 4.497, 8.105], [5.157, 0.792, 7.458], [2.07, 5.087, 9.709], [8.914, 9.553, 11.395], [1.81, 2.754, 12.828], [7.414, 4.981, 6.564], [9.188, 8.588, 10.146], [7.444, 6.371, 12.886], [7.48, 6.932, 19.736], [9.259, 9.415, 16.366], [7.645, 1.563, 19.798], [3.203, 3.595, 12.838], [7.643, 10.595, 18.36], [5.773, 5.765, 19.686], [7.43, 8.102, 18.105], [9.402, 0.394, 20.054], [3.813, 5.696, 17.899], [9.421, 2.964, 20.144], [2.392, 9.941, 23.872], [5.853, 8.27, 20.204], [2.389, 3.256, 22.346], [2.306, 4.268, 18.426], [5.889, 8.505, 22.352], [9.343, 9.53, 18.465], [4.14, 7.102, 21.866], [5.938, 3.009, 20.226], [9.391, 9.937, 23.877], [7.639, 9.624, 22.059], [2.389, 1.88, 23.819], [9.391, 7.992, 20.023], [4.191, 3.167, 18.265], [4.142, 0.591, 23.444], [2.432, 9.614, 18.522], [9.433, 3.885, 18.197], [2.39, 7.131, 23.822], [0.64, 9.624, 22.056], [0.643, 7.103, 21.865], [5.862, 9.946, 16.469], [0.64, 4.374, 22.054], [5.89, 3.257, 22.346], [7.641, 0.59, 23.445], [2.388, 4.689, 23.873], [7.638, 7.104, 21.866], [2.423, 5.726, 19.951], [4.139, 1.853, 21.862], [7.64, 5.84, 23.445], [0.642, 1.852, 21.861], [9.39, 3.256, 22.346], [6.547, 4.682, 16.603], [5.891, 4.685, 23.876], [0.591, 10.575, 18.255], [4.14, 5.84, 23.447], [7.641, 1.852, 21.862], [5.81, 9.638, 18.563], [0.641, 5.84, 23.444], [9.39, 7.127, 23.819], [0.646, 1.54, 19.776], [4.14, 4.375, 22.058], [2.375, 8.268, 20.173], [9.39, 8.506, 22.35], [5.823, 0.517, 20.037], [4.143, 9.627, 22.055], [9.39, 1.876, 23.815], [0.851, 8.083, 18.03], [2.391, 8.507, 22.349], [4.143, 1.776, 19.766], [0.641, 0.591, 23.442], [1.89, 4.448, 16.31], [4.084, 6.881, 19.654], [0.76, 2.805, 18.24], [5.889, 9.934, 23.88], [4.136, 8.301, 18.207], [9.391, 4.687, 23.874], [2.405, 3.041, 20.193], [6.047, 4.192, 18.387], [7.616, 2.808, 18.214], [0.771, 6.934, 19.702], [5.891, 1.875, 23.814], [7.641, 4.375, 22.056], [5.887, 7.126, 23.821], [8.134, 5.317, 18.863], [4.092, 2.354, 15.041], [2.433, 0.514, 20.005], [9.248, 9.763, 13.45], [3.728, 6.531, 15.987], [3.908, 10.17, 13.883], [6.681, 5.194, 10.69], [10.004, 7.826, 14.211], [7.232, 8.549, 15.932], [2.199, 1.233, 12.47], [5.748, 9.73, 12.72], [0.149, 5.277, 14.39], [0.773, 8.837, 15.869], [4.127, 0.416, 18.177], [6.592, 5.385, 14.655], [5.871, 3.431, 13.371], [2.536, 9.747, 16.468], [1.892, 7.174, 14.964], [1.858, 7.67, 10.81], [4.133, 0.488, 15.967]]}, "run_times": ["melt and quench of 2 cells with the learned potential PET-MAD, 64 runs (164 atoms): 2,047 to 5,212 s each on 4 vCPUs (AMD EPYC, Intel Xeon).", "r²SCAN relaxation, 128 runs (164 atoms): 135 to 1,045 s each on 16 vCPUs (AMD EPYC, Intel Xeon).", "HSE06 single point, 4 runs (164 atoms): 810 to 1,024 s each on 16 vCPUs (Intel Xeon)."]}